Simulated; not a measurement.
{"formula": "CuNi2TeO6", "space_group": "P1", "property": "a calculation that gave no result", "of": {"calculation": "magnetocrystalline anisotropy", "settings": {"functional": "r2SCAN", "self-consistent": false}}, "method": {"name": "magnetocrystalline anisotropy, for the crystal as relaxed in r²SCAN+U (U = 3 eV on Cu and 2.4 eV on Ni)", "program": "dft"}, "notes": ["The remaining notes are on the crystal's structure and ground state.", "In our tests on ten oxides and oxychlorides of divalent Cu, the gap in r²SCAN with a U missed measured ones by 0.4 eV on average, and was from 1.0 too narrow to 0.4 too wide.", "r²SCAN+U can choose the wrong magnetic order, or give one to a crystal that really has none.", "Where Cu is beyond divalent, the gap and the moments can be false: r²SCAN with a U gave both to LaCuO₃, whose films are paramagnetic metals (Wang et al., arXiv:2504.07369, 2025)."], "caution": "The crystal's structure or ground state is in some doubt; see the notes after the results.", "structure": {"cell": {"a": 5.024, "b": 5.158, "c": 5.383, "alpha": 63, "beta": 89.46, "gamma": 61.53}, "sites": [["Cu", "1a", 0, 0, 0], ["Ni", "1a", 0.2079, 0.5822, 0.6095], ["Ni", "1a", 0.7248, 0.5607, 0.1355], ["Te", "1a", 0.5158, 0.9721, 0.5338], ["O", "1a", 0.1368, 0.0794, 0.3178], ["O", "1a", 0.3035, 0.0889, 0.809], ["O", "1a", 0.4403, 0.4218, 0.3414], ["O", "1a", 0.5939, 0.5179, 0.7963], ["O", "1a", 0.7919, 0.8025, 0.3174], ["O", "1a", 0.9041, 0.7912, 0.8115]], "relaxed_in": "r²SCAN+U (U = 3 eV on Cu and 2.4 eV on Ni)", "starting_structure": "a calculated one from the Alexandria database"}, "ground_state": {"method": "r²SCAN+U", "program": "dft", "energy_above_hull_meV_per_atom": 26, "magnetic_order": "ferrimagnetic", "kind_of_order_is_decided_in_this_method": false}, "notes_on_the_results": {"notes": ["The anisotropy is not settled, since the spins' response to spin–orbit coupling comes out unstable. An unstable response may be the method's fault, or the calculated collinear order may be no minimum.", "The remaining notes are on the crystal's structure and ground state.", "The magnetic order is undecided, since the lowest states are too close to rank with confidence.", "The gap depends on the order: in r²SCAN+U and on the same k-points, another state, with opposed spins and no net moment, has a gap that is 0.11 eV wider."]}, "run_times": {"this_calculation": ["r²SCAN single point with force-theorem magnetic anisotropy, stopped by an error, 3 runs (10 atoms, 100 k-points, spin-polarised): 21 to 54 s each on 16 vCPUs (AMD EPYC), summing to 1.9 min."]}}